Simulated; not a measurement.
{"material": "MoRh₃ on ZnSe(001)", "family": "metallic compounds on III–V and II–VI semiconductors", "design": {"semiconductor": "ZnSe", "face": "(001)", "contact": "MoRh3"}, "name": "MoRh₃ on ZnSe(001)", "semiconductor": "ZnSe", "semiconductor_face": "(001)", "contact": "MoRh3", "contact_structure": "relaxed from COD 1523677", "contact_space_group": "P6_3/mmc", "spin": "none, so any magnetic order is left out", "terminating_element": null, "segregated_element": null, "method": "Periodic cells of alternating semiconductor and contact, each with two interfaces and its own orientation of the contact, which takes the strain. The learned potential PET-MAD chose each cell's endings and arrangement. Our DFT code then relaxed all but the semiconductor's middle in r²SCAN (PAW, 480 eV). A barrier joins r²SCAN's Fermi level to the bulk's HSE06 band edges through the electrostatic potential in that middle, with spin–orbit coupling in the valence edge. It and the interface energy are means of the cell's two interfaces. The interface energy is against the bulk semiconductor and the strained contact, whose strain energy is the learned potential's, at the chemical potentials given, which are in the middle of any range that is left free, and against the pure element for any added atoms. That with no reservoir has each cell at the potentials that favour it least, of those that the two crystals allow. A relaxation has settled once its forces are under 0.12 eV/Å and the next step promises under 0.03 eV, or once they are under 0.35 eV/Å and two steps have gained under 0.03 eV.", "check_against_measurements": {"summary": "This method failed its comparison with measurements on such contacts. Against 47 published barriers of cleanly laid contacts on III–V crystals, nearly all pure metals and two on an antimony-covered face, it was 0.30 eV off (root mean square), and 0.19 eV too low on average. The difference between two contacts on one crystal was 0.22 eV off, which is worse than the 0.17 eV of predicting none, though the difference between two semiconductors under one metal did beat that. These compounds, the ordered alloys and interface energies are unchecked. So these values are this method's, and aren't known to be a real contact's.", "properties": {}}, "notes": ["every interface is clean and at 0 K; the search lets the outer 3 to 4 Å of each crystal mix, which for a reactive metal can take up most or all of the contact, as that may be only 11 Å thick", "the search is short and can miss the lowest arrangement, and the barriers have no image lowering or band bending", "the k-mesh is shifted to leave out the zone's centre, so states at a band's very edge aren't sampled; a negative barrier means that the Fermi level lies in the band, and its size is rough", "VASP supplied the band edges' small steps from the k-mesh to the true extrema, and the spin–orbit shift", "the comparison with measurements above has no II–VI crystal; in a separate one, electron barriers on ZnS, ZnTe and CdTe were nearly 0.4 eV too low"], "caution": "Some of these results are doubtful; see the notes after them.", "electron_barrier_eV": 1.6, "hole_barrier_eV": 0.69, "hse06_band_gap_eV": 2.29, "interface_energy_J_per_m2": 1.49, "interface_energy_with_no_reservoir_J_per_m2": 2.06, "values_are": "means over the cells", "cells_without_a_result": 0, "barrier_standard_error_eV": 0.13, "barrier_standard_error_is": "from these cells' scatter", "chemical_potentials_against_the_elements_eV": {"Zn": -0.85, "Se": -0.85, "Mo": -0.52, "Rh": -0.17}, "cells": [{"contact_face": "(10-10)", "contact_strains_percent": [3.8, -2.0], "area_angstrom2": 96.3, "formula": "Mo24Rh73Se54Zn47", "electron_barrier_eV": 1.35, "hole_barrier_eV": 0.94, "interface_energy_J_per_m2": 1.49, "rough_electron_barriers_at_the_semiconductors_upper_and_lower_faces_from_the_field_in_its_middle_eV": [1.13, 1.56], "k_mesh": [6, 2, 1], "largest_force_eV_per_angstrom": 0.053, "relaxation_settled": true, "thickest_mixed_layer_angstrom": 1.7, "contact_atoms": 97, "contact_atoms_over_3.6_angstrom_from_the_semiconductors": 64, "structure_from_the_learned_potential": {"lattice_angstrom": [[4.007, 4.007, 0.0], [-12.022, 12.022, 0.0], [6.219, -2.391, 38.147]], "species": ["Rh", "Rh", "Rh", "Rh", "Rh", "Rh", "Rh", "Rh", "Mo", "Mo", "Mo", "Mo", "Rh", "Rh", "Rh", "Rh", "Rh", "Rh", "Mo", "Mo", "Mo", "Mo", "Rh", "Rh", "Rh", "Rh", "Rh", "Rh", "Rh", "Rh", "Rh", "Rh", "Se", "Se", "Zn", "Se", "Se", "Se", "Se", "Zn", "Zn", "Rh", "Zn", "Zn", "Se", "Se", "Se", "Se", "Se", "Se", "Zn", "Zn", "Zn", "Zn", "Zn", "Zn", "Se", "Se", "Se", "Se", "Se", "Se", "Zn", "Zn", "Zn", "Zn", "Zn", "Zn", "Se", "Se", "Se", "Se", "Se", "Se", "Zn", "Zn", "Zn", "Zn", "Zn", "Zn", "Se", "Se", "Se", "Se", "Se", "Se", "Zn", "Zn", "Zn", "Zn", "Zn", "Zn", "Se", "Se", "Se", "Se", "Se", "Se", "Zn", "Zn", "Zn", "Zn", "Zn", "Zn", "Se", "Se", "Se", "Se", "Se", "Se", "Zn", "Zn", "Zn", "Zn", "Zn", "Zn", "Se", "Se", "Se", "Se", "Se", "Se", "Zn", "Zn", "Zn", "Zn", "Zn", "Se", "Se", "Se", "Zn", "Se", "Se", "Se", "Rh", "Rh", "Rh", "Rh", "Rh", "Rh", "Rh", "Rh", "Mo", "Rh", "Mo", "Rh", "Mo", "Rh", "Rh", "Mo", "Rh", "Rh", "Rh", "Rh", "Mo", "Mo", "Mo", "Mo", "Rh", "Rh", "Rh", "Rh", "Rh", "Rh", "Rh", "Rh", "Rh", "Rh", "Rh", "Rh", "Rh", "Rh", "Rh", "Rh", "Rh", "Rh", "Rh", "Rh", "Mo", "Mo", "Mo", "Mo", "Mo", "Mo", "Mo", "Mo", "Rh", "Rh", "Rh", "Rh", "Rh", "Rh", "Rh", "Rh", "Rh", "Rh", "Rh", "Rh"], "cartesian_positions_angstrom": [[-5.022, 8.656, -16.056], [0.998, 2.653, -16.05], [-2.967, 10.705, -16.012], [0.038, 7.697, -15.996], [3.021, 4.672, -16.017], [-5.97, 13.713, -16.002], [-7.99, 11.679, -16.0], [-2.0, 5.662, -15.975], [-10.474, 12.193, -15.206], [-7.482, 9.2, -15.188], [-1.504, 3.172, -15.188], [-4.485, 6.193, -15.187], [-2.486, 8.2, -15.277], [0.515, 5.173, -15.264], [-8.5, 14.185, -15.272], [-5.462, 11.199, -15.272], [0.04, 1.678, -13.768], [-5.958, 7.738, -13.673], [-4.088, 9.6, -13.738], [1.978, 3.627, -13.739], [-0.977, 6.713, -13.695], [-6.969, 12.69, -13.705], [-3.039, 4.604, -13.599], [-9.029, 10.689, -13.656], [-3.423, 7.177, -12.971], [-0.46, 4.167, -12.881], [-6.5, 10.277, -12.947], [-7.516, 15.222, -12.882], [-1.545, 9.184, -12.931], [-4.504, 12.192, -12.901], [-9.483, 13.257, -12.838], [1.553, 6.047, -12.819], [-3.203, 10.493, -11.606], [2.961, 4.378, -11.399], [0.574, 2.437, -11.381], [-0.427, 6.101, -11.341], [-7.537, 13.306, -11.282], [-8.026, 9.844, -11.112], [-3.808, 5.538, -11.245], [-1.985, 3.609, -10.892], [-9.861, 11.554, -10.89], [-9.487, 14.356, -10.03], [-6.24, 9.988, -9.246], [-2.12, 6.094, -9.239], [-5.97, 7.82, -8.505], [-9.979, 12.319, -8.594], [-5.944, 12.174, -8.53], [-2.022, 3.861, -8.464], [-2.062, 8.272, -8.533], [1.921, 4.11, -8.468], [-7.937, 12.057, -7.132], [-7.969, 7.994, -7.093], [3.971, 4.016, -7.184], [-4.028, 8.047, -7.068], [-0.149, 7.996, -7.081], [0.035, 3.91, -7.024], [-8.019, 10.045, -5.689], [-8.002, 14.058, -5.695], [-3.995, 5.997, -5.665], [-4.009, 10.027, -5.628], [-0.008, 1.94, -5.638], [-0.012, 5.983, -5.68], [-2.004, 10.018, -4.25], [-6.011, 10.018, -4.25], [2.004, 6.011, -4.25], [-2.004, 6.011, -4.25], [-6.011, 14.025, -4.25], [2.004, 2.004, -4.25], [-6.011, 8.014, -2.834], [-6.011, 12.022, -2.834], [-2.004, 4.007, -2.834], [-2.004, 8.014, -2.834], [-10.018, 12.022, -2.834], [2.004, 4.007, -2.834], [0.0, 8.014, -1.417], [-4.007, 8.014, -1.417], [4.007, 4.007, -1.417], [0.0, 4.007, -1.417], [-4.007, 12.022, -1.417], [-8.014, 12.022, -1.417], [-4.007, 6.011, 0.0], [-4.007, 10.018, 0.0], [0.0, 2.004, 0.0], [0.0, 6.011, 0.0], [-8.014, 10.018, 0.0], [-8.014, 14.025, 0.0], [2.004, 6.011, 1.417], [-2.004, 6.011, 1.417], [-6.011, 14.025, 1.417], [2.004, 2.004, 1.417], [-2.004, 10.018, 1.417], [-6.011, 10.018, 1.417], [-2.004, 4.007, 2.834], [-2.004, 8.014, 2.834], [-10.018, 12.022, 2.834], [2.004, 4.007, 2.834], [-6.011, 8.014, 2.834], [-6.011, 12.022, 2.834], [4.007, 4.007, 4.25], [0.0, 4.007, 4.25], [-4.007, 12.022, 4.25], [-8.014, 12.022, 4.25], [0.0, 8.014, 4.25], [-4.007, 8.014, 4.25], [-0.019, 1.992, 5.677], [0.004, 6.003, 5.672], [-8.011, 9.999, 5.692], [-8.085, 14.03, 5.675], [-4.011, 6.02, 5.665], [-3.954, 10.04, 5.671], [-5.949, 9.954, 7.035], [-10.092, 10.169, 7.03], [-2.008, 5.998, 7.101], [-2.018, 2.051, 7.115], [-5.957, 5.917, 7.12], [1.926, 1.954, 7.153], [-6.072, 12.001, 8.368], [-1.82, 3.996, 8.506], [-2.23, 8.006, 8.518], [-9.867, 12.019, 8.537], [1.988, 3.984, 8.619], [-5.732, 8.114, 8.67], [-0.017, 7.943, 9.238], [-7.963, 8.37, 9.299], [-11.878, 11.892, 9.756], [-6.521, 11.82, 10.73], [1.334, 3.926, 10.958], [-8.132, 13.632, 10.997], [-8.547, 10.116, 11.068], [-0.639, 6.208, 11.172], [-5.31, 8.601, 11.184], [-0.49, 2.017, 11.244], [-3.884, 5.498, 11.256], [-3.366, 10.553, 11.388], [-7.931, 15.417, 12.654], [1.324, 6.129, 12.646], [-4.831, 12.249, 12.669], [-0.645, 4.251, 12.695], [-9.865, 13.458, 12.699], [-6.758, 10.334, 12.731], [-1.761, 9.242, 12.768], [-3.701, 7.307, 12.818], [-7.311, 12.872, 13.46], [-9.338, 10.794, 13.432], [-1.221, 6.796, 13.518], [-3.25, 4.734, 13.5], [-4.319, 9.751, 13.557], [-6.287, 7.803, 13.519], [-0.263, 1.802, 13.613], [1.745, 3.792, 13.674], [-5.788, 11.307, 15.042], [0.232, 5.31, 15.112], [-8.772, 14.302, 15.113], [-2.766, 8.305, 15.111], [-10.778, 12.281, 15.02], [-4.78, 6.294, 15.044], [-7.796, 9.3, 15.024], [-1.779, 3.292, 15.074], [-8.294, 11.788, 15.784], [-6.271, 13.808, 15.802], [-2.284, 5.787, 15.833], [-3.283, 10.805, 15.83], [-0.258, 7.815, 15.849], [-5.315, 8.768, 15.851], [0.73, 2.775, 15.886], [2.751, 4.797, 15.889], [-3.793, 7.28, 17.439], [-6.807, 10.291, 17.408], [-9.791, 13.276, 17.436], [-0.787, 4.282, 17.438], [-1.764, 9.318, 17.442], [-4.773, 12.315, 17.416], [-7.76, 15.309, 17.437], [1.244, 6.311, 17.448], [-4.29, 9.796, 18.182], [-7.282, 12.796, 18.175], [1.736, 3.783, 18.203], [-1.275, 6.796, 18.186], [-6.286, 7.801, 18.22], [-9.287, 10.797, 18.211], [-0.266, 1.784, 18.248], [-3.277, 4.8, 18.226], [-2.779, 8.298, 19.758], [-5.788, 11.299, 19.746], [-8.786, 14.302, 19.762], [0.228, 5.291, 19.766], [-4.778, 6.298, 19.804], [-7.793, 9.293, 19.782], [-10.787, 12.298, 19.8], [-1.772, 3.29, 19.8], [-3.286, 10.784, 20.538], [-6.306, 13.794, 20.541], [2.732, 4.769, 20.548], [-0.287, 7.792, 20.535], [-5.274, 8.808, 20.546], [-8.279, 11.81, 20.541], [0.747, 2.794, 20.548], [-2.261, 5.811, 20.542]]}, "structure_relaxed_in_r2scan": {"lattice_angstrom": [[4.007, 4.007, 0.0], [-12.022, 12.022, 0.0], [6.213, -2.357, 38.116]], "species": ["Rh", "Rh", "Rh", "Rh", "Rh", "Rh", "Rh", "Rh", "Mo", "Mo", "Mo", "Mo", "Rh", "Rh", "Rh", "Rh", "Rh", "Rh", "Mo", "Mo", "Mo", "Mo", "Rh", "Rh", "Rh", "Rh", "Rh", "Rh", "Rh", "Rh", "Rh", "Rh", "Se", "Se", "Zn", "Se", "Se", "Se", "Se", "Zn", "Zn", "Rh", "Zn", "Zn", "Se", "Se", "Se", "Se", "Se", "Se", "Zn", "Zn", "Zn", "Zn", "Zn", "Zn", "Se", "Se", "Se", "Se", "Se", "Se", "Zn", "Zn", "Zn", "Zn", "Zn", "Zn", "Se", "Se", "Se", "Se", "Se", "Se", "Zn", "Zn", "Zn", "Zn", "Zn", "Zn", "Se", "Se", "Se", "Se", "Se", "Se", "Zn", "Zn", "Zn", "Zn", "Zn", "Zn", "Se", "Se", "Se", "Se", "Se", "Se", "Zn", "Zn", "Zn", "Zn", "Zn", "Zn", "Se", "Se", "Se", "Se", "Se", "Se", "Zn", "Zn", "Zn", "Zn", "Zn", "Zn", "Se", "Se", "Se", "Se", "Se", "Se", "Zn", "Zn", "Zn", "Zn", "Zn", "Se", "Se", "Se", "Zn", "Se", "Se", "Se", "Rh", "Rh", "Rh", "Rh", "Rh", "Rh", "Rh", "Rh", "Mo", "Rh", "Mo", "Rh", "Mo", "Rh", "Rh", "Mo", "Rh", "Rh", "Rh", "Rh", "Mo", "Mo", "Mo", "Mo", "Rh", "Rh", "Rh", "Rh", "Rh", "Rh", "Rh", "Rh", "Rh", "Rh", "Rh", "Rh", "Rh", "Rh", "Rh", "Rh", "Rh", "Rh", "Rh", "Rh", "Mo", "Mo", "Mo", "Mo", "Mo", "Mo", "Mo", "Mo", "Rh", "Rh", "Rh", "Rh", "Rh", "Rh", "Rh", "Rh", "Rh", "Rh", "Rh", "Rh"], "cartesian_positions_angstrom": [[-5.018, 8.624, -16.03], [0.994, 2.622, -16.001], [-2.98, 10.661, -16.016], [0.026, 7.654, -15.976], [3.008, 4.631, -15.982], [-5.983, 13.675, -15.981], [-7.987, 11.648, -15.986], [-2.009, 5.629, -15.974], [-10.473, 12.168, -15.164], [-7.48, 9.18, -15.2], [-1.497, 3.137, -15.162], [-4.48, 6.163, -15.201], [-2.493, 8.162, -15.275], [0.498, 5.134, -15.245], [-8.507, 14.144, -15.255], [-5.467, 11.154, -15.266], [0.014, 1.62, -13.698], [-5.965, 7.699, -13.683], [-4.078, 9.564, -13.735], [1.993, 3.604, -13.714], [-0.998, 6.672, -13.698], [-6.967, 12.644, -13.698], [-3.02, 4.595, -13.601], [-9.0, 10.665, -13.64], [-3.427, 7.154, -12.992], [-0.453, 4.143, -12.865], [-6.477, 10.248, -12.952], [-7.511, 15.162, -12.878], [-1.517, 9.144, -12.971], [-4.513, 12.161, -12.948], [-9.491, 13.234, -12.83], [1.514, 6.04, -12.818], [-3.109, 10.537, -11.661], [3.028, 4.47, -11.427], [0.644, 2.483, -11.323], [-0.443, 6.073, -11.328], [-7.546, 13.257, -11.284], [-8.078, 9.855, -11.175], [-3.762, 5.47, -11.279], [-1.907, 3.528, -10.842], [-9.939, 11.589, -10.86], [-9.416, 14.416, -9.982], [-6.25, 10.014, -9.302], [-2.146, 6.113, -9.189], [-5.981, 7.847, -8.534], [-9.965, 12.388, -8.591], [-5.939, 12.178, -8.52], [-2.027, 3.878, -8.441], [-2.077, 8.305, -8.531], [1.931, 4.164, -8.472], [-7.916, 12.066, -7.112], [-7.959, 7.998, -7.092], [3.968, 4.04, -7.175], [-4.049, 8.068, -7.075], [-0.185, 8.011, -7.058], [0.049, 3.93, -7.021], [-8.019, 10.049, -5.688], [-8.0, 14.074, -5.693], [-4.0, 6.02, -5.664], [-4.009, 10.038, -5.626], [-0.006, 1.96, -5.632], [-0.012, 5.996, -5.67], [-2.004, 10.018, -4.25], [-6.011, 10.018, -4.25], [2.004, 6.011, -4.25], [-2.004, 6.011, -4.25], [-6.011, 14.025, -4.25], [2.004, 2.004, -4.25], [-6.011, 8.014, -2.834], [-6.011, 12.022, -2.834], [-2.004, 4.007, -2.834], [-2.004, 8.014, -2.834], [-10.018, 12.022, -2.834], [2.004, 4.007, -2.834], [0.0, 8.014, -1.417], [-4.007, 8.014, -1.417], [4.007, 4.007, -1.417], [0.0, 4.007, -1.417], [-4.007, 12.022, -1.417], [-8.014, 12.022, -1.417], [-4.007, 6.011, 0.0], [-4.007, 10.018, 0.0], [0.0, 2.004, 0.0], [0.0, 6.011, 0.0], [-8.014, 10.018, 0.0], [-8.014, 14.025, 0.0], [2.004, 6.011, 1.417], [-2.004, 6.011, 1.417], [-6.011, 14.025, 1.417], [2.004, 2.004, 1.417], [-2.004, 10.018, 1.417], [-6.011, 10.018, 1.417], [-2.004, 4.007, 2.834], [-2.004, 8.014, 2.834], [-10.018, 12.022, 2.834], [2.004, 4.007, 2.834], [-6.011, 8.014, 2.834], [-6.011, 12.022, 2.834], [4.007, 4.007, 4.25], [0.0, 4.007, 4.25], [-4.007, 12.022, 4.25], [-8.014, 12.022, 4.25], [0.0, 8.014, 4.25], [-4.007, 8.014, 4.25], [-0.001, 1.991, 5.674], [0.018, 6.004, 5.668], [-8.003, 10.0, 5.691], [-8.08, 14.03, 5.668], [-4.0, 6.022, 5.661], [-3.948, 10.038, 5.666], [-5.94, 9.955, 7.036], [-10.093, 10.194, 7.022], [-1.991, 6.005, 7.09], [-1.997, 2.04, 7.107], [-5.951, 5.9, 7.1], [1.941, 1.959, 7.166], [-6.075, 12.013, 8.365], [-1.801, 3.998, 8.486], [-2.212, 8.005, 8.514], [-9.858, 12.018, 8.545], [2.04, 3.983, 8.625], [-5.698, 8.12, 8.684], [0.009, 7.964, 9.216], [-7.941, 8.367, 9.24], [-11.833, 11.936, 9.855], [-6.465, 11.784, 10.734], [1.34, 3.872, 10.961], [-8.124, 13.6, 11.023], [-8.536, 10.072, 11.079], [-0.649, 6.188, 11.172], [-5.302, 8.647, 11.193], [-0.537, 2.067, 11.222], [-3.925, 5.519, 11.244], [-3.322, 10.599, 11.455], [-7.947, 15.39, 12.663], [1.284, 6.126, 12.676], [-4.884, 12.268, 12.728], [-0.621, 4.268, 12.71], [-9.879, 13.482, 12.706], [-6.772, 10.347, 12.742], [-1.758, 9.212, 12.814], [-3.713, 7.306, 12.83], [-7.364, 12.86, 13.472], [-9.33, 10.823, 13.432], [-1.233, 6.763, 13.527], [-3.244, 4.746, 13.479], [-4.32, 9.754, 13.57], [-6.31, 7.791, 13.504], [-0.291, 1.804, 13.598], [1.75, 3.795, 13.678], [-5.807, 11.288, 15.052], [0.213, 5.311, 15.13], [-8.776, 14.292, 15.126], [-2.795, 8.293, 15.112], [-10.802, 12.298, 14.98], [-4.784, 6.295, 15.046], [-7.807, 9.298, 15.035], [-1.788, 3.287, 15.041], [-8.305, 11.778, 15.787], [-6.281, 13.79, 15.789], [-2.301, 5.79, 15.825], [-3.312, 10.787, 15.83], [-0.284, 7.815, 15.823], [-5.32, 8.775, 15.837], [0.726, 2.785, 15.866], [2.734, 4.793, 15.871], [-3.81, 7.284, 17.454], [-6.826, 10.277, 17.425], [-9.802, 13.271, 17.438], [-0.803, 4.284, 17.439], [-1.779, 9.325, 17.448], [-4.776, 12.319, 17.427], [-7.761, 15.306, 17.436], [1.233, 6.324, 17.444], [-4.306, 9.8, 18.173], [-7.286, 12.788, 18.154], [1.73, 3.787, 18.172], [-1.291, 6.806, 18.163], [-6.299, 7.794, 18.228], [-9.3, 10.794, 18.211], [-0.272, 1.784, 18.228], [-3.289, 4.8, 18.213], [-2.789, 8.3, 19.749], [-5.801, 11.297, 19.74], [-8.796, 14.301, 19.73], [0.22, 5.289, 19.733], [-4.784, 6.297, 19.802], [-7.807, 9.292, 19.787], [-10.801, 12.306, 19.794], [-1.779, 3.286, 19.787], [-3.307, 10.78, 20.521], [-6.322, 13.79, 20.515], [2.714, 4.767, 20.504], [-0.296, 7.787, 20.498], [-5.284, 8.808, 20.526], [-8.287, 11.815, 20.519], [0.744, 2.804, 20.512], [-2.261, 5.813, 20.506]]}}, {"contact_face": "(0001)", "contact_strains_percent": [3.8, -0.1], "area_angstrom2": 80.3, "formula": "Mo23Rh72Se44Zn40", "electron_barrier_eV": 1.54, "hole_barrier_eV": 0.76, "interface_energy_J_per_m2": 1.53, "k_mesh": [6, 2, 1], "largest_force_eV_per_angstrom": 0.107, "relaxation_settled": true, "thickest_mixed_layer_angstrom": 0.3, "contact_atoms": 95, "contact_atoms_over_3.6_angstrom_from_the_semiconductors": 68, "structure_from_the_learned_potential": {"lattice_angstrom": [[4.007, 4.007, 0.0], [-12.022, 8.015, 0.0], [0.232, 1.558, 40.915]], "species": ["Rh", "Mo", "Mo", "Rh", "Rh", "Rh", "Rh", "Mo", "Rh", "Rh", "Rh", "Rh", "Mo", "Rh", "Mo", "Rh", "Zn", "Rh", "Rh", "Rh", "Rh", "Rh", "Rh", "Rh", "Se", "Se", "Se", "Se", "Se", "Zn", "Zn", "Zn", "Zn", "Se", "Se", "Se", "Se", "Se", "Zn", "Zn", "Zn", "Zn", "Zn", "Se", "Se", "Se", "Se", "Se", "Zn", "Zn", "Zn", "Zn", "Zn", "Se", "Se", "Se", "Se", "Se", "Zn", "Zn", "Zn", "Zn", "Zn", "Se", "Se", "Se", "Se", "Se", "Zn", "Zn", "Zn", "Zn", "Zn", "Se", "Se", "Se", "Se", "Se", "Zn", "Zn", "Zn", "Zn", "Zn", "Se", "Se", "Se", "Se", "Se", "Zn", "Zn", "Zn", "Zn", "Zn", "Se", "Se", "Se", "Se", "Se", "Zn", "Zn", "Zn", "Zn", "Zn", "Se", "Se", "Se", "Se", "Rh", "Rh", "Rh", "Mo", "Rh", "Rh", "Rh", "Rh", "Rh", "Rh", "Mo", "Mo", "Rh", "Rh", "Rh", "Rh", "Rh", "Rh", "Rh", "Mo", "Mo", "Rh", "Rh", "Mo", "Rh", "Rh", "Rh", "Mo", "Mo", "Mo", "Rh", "Rh", "Rh", "Rh", "Rh", "Rh", "Mo", "Mo", "Mo", "Rh", "Rh", "Rh", "Rh", "Rh", "Rh", "Rh", "Rh", "Rh", "Rh", "Rh", "Rh", "Mo", "Mo", "Mo", "Rh", "Rh", "Rh", "Rh", "Rh", "Rh", "Mo", "Mo", "Mo", "Rh", "Rh", "Rh", "Rh", "Rh", "Rh", "Rh", "Rh", "Rh"], "cartesian_positions_angstrom": [[-0.142, 2.393, -15.219], [-3.441, 5.725, -15.143], [1.911, 4.413, -15.159], [-0.827, 5.096, -15.19], [-2.824, 3.114, -15.187], [-9.467, 9.772, -15.178], [-4.14, 8.441, -15.167], [-8.815, 7.088, -15.098], [-11.442, 7.81, -15.18], [-6.173, 6.417, -15.148], [-5.432, 3.706, -15.162], [-6.801, 9.079, -15.1], [-6.587, 4.82, -13.167], [0.751, 5.523, -13.132], [-7.98, 10.317, -13.124], [-4.579, 6.857, -13.076], [-1.339, 3.597, -13.126], [1.43, 2.858, -13.064], [-9.889, 8.229, -12.968], [-0.566, 0.78, -12.978], [-5.272, 9.558, -12.946], [-7.235, 7.49, -12.88], [-1.955, 6.233, -12.786], [-4.02, 4.192, -12.776], [-0.234, 2.455, -11.222], [-8.237, 8.934, -11.133], [-7.584, 5.726, -11.112], [-3.698, 5.904, -11.1], [-0.105, 6.398, -11.083], [2.43, 3.614, -10.908], [-10.25, 6.841, -10.744], [-2.148, 2.227, -9.351], [-5.88, 6.036, -9.132], [-10.101, 8.052, -8.635], [2.004, 4.002, -8.567], [-5.954, 8.248, -8.526], [-1.964, 7.854, -8.431], [-2.041, 4.338, -8.44], [-8.049, 7.985, -7.233], [-7.955, 11.94, -7.138], [-0.109, 3.968, -7.066], [-3.987, 8.061, -7.054], [-4.001, 4.027, -7.01], [0.004, 1.953, -5.698], [-8.015, 6.061, -5.663], [-8.04, 9.971, -5.697], [0.025, 5.983, -5.648], [-4.015, 6.046, -5.624], [-6.011, 10.018, -4.25], [-2.004, 6.011, -4.25], [-6.011, 6.011, -4.25], [2.004, 2.004, -4.25], [-2.004, 2.004, -4.25], [-10.018, 8.014, -2.834], [-2.004, 8.014, -2.834], [-6.011, 8.014, -2.834], [2.004, 4.007, -2.834], [-2.004, 4.007, -2.834], [-4.007, 8.014, -1.417], [0.0, 4.007, -1.417], [-4.007, 4.007, -1.417], [-8.014, 8.014, -1.417], [0.0, 0.0, -1.417], [-8.014, 6.011, 0.0], [0.0, 6.011, 0.0], [-4.007, 6.011, 0.0], [-8.014, 10.018, 0.0], [0.0, 2.004, 0.0], [-2.004, 6.011, 1.417], [2.004, 2.004, 1.417], [-2.004, 2.004, 1.417], [-6.011, 6.011, 1.417], [-6.011, 10.018, 1.417], [-2.004, 8.014, 2.834], [2.004, 4.007, 2.834], [-2.004, 4.007, 2.834], [-6.011, 8.014, 2.834], [-10.018, 8.014, 2.834], [0.0, 4.007, 4.25], [-8.014, 8.014, 4.25], [0.0, 0.0, 4.25], [-4.007, 4.007, 4.25], [-4.007, 8.014, 4.25], [-0.052, 6.019, 5.648], [-7.972, 10.008, 5.663], [0.014, 1.975, 5.652], [-4.015, 6.04, 5.67], [-8.009, 6.012, 5.706], [-9.978, 10.016, 7.045], [-2.03, 1.931, 7.033], [-6.008, 9.976, 7.128], [-5.976, 5.972, 7.126], [-2.034, 6.031, 7.163], [-2.163, 3.958, 8.344], [1.79, 3.961, 8.431], [-9.842, 7.974, 8.532], [-5.947, 4.056, 8.531], [-6.174, 8.0, 8.681], [3.95, 4.054, 9.244], [-1.626, 4.08, 10.584], [-8.031, 7.483, 10.397], [-5.049, 8.801, 10.659], [-6.435, 4.848, 10.68], [0.408, 5.706, 10.93], [-0.201, 1.963, 10.997], [-8.095, 10.15, 11.005], [-3.709, 5.895, 11.07], [-7.923, 5.994, 12.562], [0.121, 3.97, 12.722], [-6.56, 10.607, 12.846], [-1.968, 1.929, 12.828], [-5.266, 5.228, 12.867], [-2.595, 4.6, 12.866], [-5.943, 7.909, 12.911], [2.856, 3.309, 12.9], [-0.614, 6.594, 12.918], [0.931, 1.233, 12.95], [-8.551, 8.628, 12.986], [-3.245, 7.41, 12.98], [1.656, 4.439, 14.952], [-9.002, 7.054, 14.983], [-4.356, 8.479, 15.0], [-3.004, 3.1, 15.0], [-0.33, 2.434, 14.992], [-7.016, 9.082, 15.022], [-1.685, 7.774, 15.035], [-6.386, 6.384, 14.963], [-1.014, 5.05, 14.979], [-3.687, 5.796, 15.036], [-9.672, 9.77, 15.055], [-7.666, 11.752, 15.0], [-5.236, 5.31, 17.168], [0.123, 3.975, 17.149], [-6.559, 10.647, 17.166], [-8.578, 8.642, 17.172], [-3.246, 7.32, 17.174], [-1.89, 1.982, 17.143], [-7.889, 5.983, 17.169], [-2.546, 4.648, 17.16], [2.798, 3.332, 17.16], [-5.911, 7.949, 17.165], [-0.56, 6.623, 17.15], [0.772, 1.289, 17.161], [-6.35, 6.423, 19.313], [-1.002, 5.087, 19.301], [-7.681, 11.767, 19.304], [-9.019, 7.104, 19.315], [-3.675, 5.769, 19.308], [1.67, 4.439, 19.302], [-7.032, 9.091, 19.312], [-1.69, 7.754, 19.303], [-0.353, 2.415, 19.302], [-9.69, 9.774, 19.304], [-4.36, 8.434, 19.315], [-3.016, 3.092, 19.3], [-5.234, 5.303, 21.451], [0.114, 3.972, 21.444], [-6.565, 10.645, 21.466], [-8.576, 8.655, 21.461], [-3.241, 7.319, 21.453], [-1.904, 1.978, 21.453], [-7.897, 5.983, 21.469], [-2.55, 4.647, 21.452], [2.799, 3.313, 21.454], [-5.911, 7.968, 21.469], [-0.565, 6.631, 21.45], [0.781, 1.289, 21.45], [-6.345, 6.416, 23.601], [-1.013, 5.09, 23.63], [-7.673, 11.776, 23.602], [-9.028, 7.116, 23.619], [-3.687, 5.778, 23.593], [1.668, 4.434, 23.587], [-7.042, 9.097, 23.622], [-1.705, 7.759, 23.595], [-0.348, 2.411, 23.578], [-9.675, 9.766, 23.598], [-4.359, 8.426, 23.619], [-3.024, 3.095, 23.596]]}, "structure_relaxed_in_r2scan": {"lattice_angstrom": [[4.007, 4.007, 0.0], [-12.022, 8.015, 0.0], [0.226, 1.554, 40.86]], "species": ["Rh", "Mo", "Mo", "Rh", "Rh", "Rh", "Rh", "Mo", "Rh", "Rh", "Rh", "Rh", "Mo", "Rh", "Mo", "Rh", "Zn", "Rh", "Rh", "Rh", "Rh", "Rh", "Rh", "Rh", "Se", "Se", "Se", "Se", "Se", "Zn", "Zn", "Zn", "Zn", "Se", "Se", "Se", "Se", "Se", "Zn", "Zn", "Zn", "Zn", "Zn", "Se", "Se", "Se", "Se", "Se", "Zn", "Zn", "Zn", "Zn", "Zn", "Se", "Se", "Se", "Se", "Se", "Zn", "Zn", "Zn", "Zn", "Zn", "Se", "Se", "Se", "Se", "Se", "Zn", "Zn", "Zn", "Zn", "Zn", "Se", "Se", "Se", "Se", "Se", "Zn", "Zn", "Zn", "Zn", "Zn", "Se", "Se", "Se", "Se", "Se", "Zn", "Zn", "Zn", "Zn", "Zn", "Se", "Se", "Se", "Se", "Se", "Zn", "Zn", "Zn", "Zn", "Zn", "Se", "Se", "Se", "Se", "Rh", "Rh", "Rh", "Mo", "Rh", "Rh", "Rh", "Rh", "Rh", "Rh", "Mo", "Mo", "Rh", "Rh", "Rh", "Rh", "Rh", "Rh", "Rh", "Mo", "Mo", "Rh", "Rh", "Mo", "Rh", "Rh", "Rh", "Mo", "Mo", "Mo", "Rh", "Rh", "Rh", "Rh", "Rh", "Rh", "Mo", "Mo", "Mo", "Rh", "Rh", "Rh", "Rh", "Rh", "Rh", "Rh", "Rh", "Rh", "Rh", "Rh", "Rh", "Mo", "Mo", "Mo", "Rh", "Rh", "Rh", "Rh", "Rh", "Rh", "Mo", "Mo", "Mo", "Rh", "Rh", "Rh", "Rh", "Rh", "Rh", "Rh", "Rh", "Rh"], "cartesian_positions_angstrom": [[-0.13, 2.4, -15.2], [-3.432, 5.716, -15.158], [1.932, 4.385, -15.124], [-0.82, 5.099, -15.195], [-2.811, 3.111, -15.189], [-9.472, 9.772, -15.155], [-4.137, 8.436, -15.163], [-8.805, 7.079, -15.079], [-11.43, 7.807, -15.163], [-6.163, 6.421, -15.148], [-5.424, 3.705, -15.124], [-6.797, 9.082, -15.079], [-6.606, 4.841, -13.184], [0.747, 5.54, -13.158], [-7.981, 10.319, -13.129], [-4.556, 6.835, -13.117], [-1.372, 3.642, -13.102], [1.415, 2.848, -13.042], [-9.901, 8.208, -12.955], [-0.568, 0.79, -12.984], [-5.221, 9.524, -12.986], [-7.214, 7.472, -12.899], [-1.936, 6.275, -12.776], [-4.034, 4.186, -12.756], [-0.252, 2.455, -11.228], [-8.254, 8.922, -11.145], [-7.594, 5.752, -11.11], [-3.71, 5.931, -11.122], [-0.106, 6.385, -11.091], [2.448, 3.635, -10.924], [-10.209, 6.807, -10.753], [-2.103, 2.23, -9.303], [-5.898, 6.042, -9.059], [-10.098, 8.032, -8.646], [2.001, 3.991, -8.585], [-5.965, 8.265, -8.524], [-1.976, 7.845, -8.439], [-2.048, 4.359, -8.446], [-8.056, 7.995, -7.222], [-7.947, 11.94, -7.136], [-0.124, 3.974, -7.051], [-3.995, 8.064, -7.044], [-4.012, 4.028, -7.011], [0.003, 1.953, -5.705], [-8.014, 6.066, -5.665], [-8.043, 9.976, -5.698], [0.024, 5.99, -5.654], [-4.014, 6.046, -5.629], [-6.011, 10.018, -4.25], [-2.004, 6.011, -4.25], [-6.011, 6.011, -4.25], [2.004, 2.004, -4.25], [-2.004, 2.004, -4.25], [-10.018, 8.014, -2.834], [-2.004, 8.014, -2.834], [-6.011, 8.014, -2.834], [2.004, 4.007, -2.834], [-2.004, 4.007, -2.834], [-4.007, 8.014, -1.417], [0.0, 4.007, -1.417], [-4.007, 4.007, -1.417], [-8.014, 8.014, -1.417], [0.0, 0.0, -1.417], [-8.014, 6.011, 0.0], [0.0, 6.011, 0.0], [-4.007, 6.011, 0.0], [-8.014, 10.018, 0.0], [0.0, 2.004, 0.0], [-2.004, 6.011, 1.417], [2.004, 2.004, 1.417], [-2.004, 2.004, 1.417], [-6.011, 6.011, 1.417], [-6.011, 10.018, 1.417], [-2.004, 8.014, 2.834], [2.004, 4.007, 2.834], [-2.004, 4.007, 2.834], [-6.011, 8.014, 2.834], [-10.018, 8.014, 2.834], [0.0, 4.007, 4.25], [-8.014, 8.014, 4.25], [0.0, 0.0, 4.25], [-4.007, 4.007, 4.25], [-4.007, 8.014, 4.25], [-0.047, 6.021, 5.653], [-7.969, 10.012, 5.663], [0.015, 1.981, 5.656], [-4.007, 6.042, 5.673], [-8.003, 6.015, 5.705], [-9.975, 10.026, 7.036], [-2.023, 1.948, 7.034], [-6.002, 9.987, 7.121], [-5.968, 5.984, 7.125], [-2.024, 6.042, 7.16], [-2.202, 3.973, 8.355], [1.786, 3.976, 8.434], [-9.832, 7.993, 8.537], [-5.962, 4.073, 8.543], [-6.17, 8.016, 8.677], [3.96, 4.036, 9.191], [-1.659, 4.084, 10.598], [-7.998, 7.495, 10.412], [-5.096, 8.785, 10.682], [-6.448, 4.841, 10.691], [0.401, 5.715, 10.945], [-0.162, 2.033, 11.021], [-8.095, 10.184, 11.019], [-3.752, 5.897, 11.072], [-7.936, 5.99, 12.554], [0.178, 3.97, 12.721], [-6.559, 10.584, 12.87], [-1.964, 1.943, 12.844], [-5.274, 5.203, 12.881], [-2.598, 4.606, 12.872], [-5.914, 7.894, 12.945], [2.875, 3.263, 12.968], [-0.56, 6.582, 12.977], [0.923, 1.221, 12.964], [-8.558, 8.648, 12.996], [-3.239, 7.389, 13.002], [1.639, 4.442, 14.953], [-8.988, 7.081, 14.987], [-4.35, 8.484, 14.989], [-2.995, 3.128, 15.014], [-0.348, 2.423, 15.006], [-7.014, 9.088, 15.037], [-1.686, 7.765, 15.044], [-6.365, 6.384, 14.956], [-1.033, 5.034, 14.98], [-3.68, 5.8, 15.037], [-9.695, 9.753, 15.063], [-7.645, 11.766, 14.997], [-5.23, 5.291, 17.163], [0.13, 3.96, 17.141], [-6.548, 10.635, 17.163], [-8.576, 8.638, 17.17], [-3.24, 7.318, 17.165], [-1.892, 1.971, 17.143], [-7.874, 5.972, 17.168], [-2.542, 4.632, 17.175], [2.813, 3.324, 17.155], [-5.9, 7.946, 17.165], [-0.546, 6.608, 17.15], [0.785, 1.278, 17.174], [-6.341, 6.414, 19.293], [-0.994, 5.076, 19.289], [-7.675, 11.756, 19.296], [-9.028, 7.103, 19.303], [-3.684, 5.771, 19.298], [1.661, 4.441, 19.29], [-7.024, 9.099, 19.307], [-1.694, 7.754, 19.292], [-0.356, 2.422, 19.288], [-9.693, 9.784, 19.291], [-4.361, 8.44, 19.297], [-3.024, 3.096, 19.29], [-5.226, 5.294, 21.421], [0.123, 3.958, 21.422], [-6.553, 10.636, 21.447], [-8.576, 8.655, 21.435], [-3.237, 7.313, 21.432], [-1.904, 1.976, 21.432], [-7.888, 5.968, 21.441], [-2.539, 4.634, 21.434], [2.806, 3.303, 21.427], [-5.891, 7.964, 21.446], [-0.55, 6.621, 21.427], [0.797, 1.286, 21.428], [-6.342, 6.418, 23.551], [-1.005, 5.084, 23.606], [-7.676, 11.774, 23.574], [-9.039, 7.122, 23.573], [-3.705, 5.763, 23.555], [1.662, 4.432, 23.551], [-7.048, 9.106, 23.581], [-1.695, 7.775, 23.55], [-0.354, 2.405, 23.546], [-9.672, 9.776, 23.572], [-4.353, 8.426, 23.588], [-3.029, 3.101, 23.56]]}}, {"contact_face": "(10-10)", "contact_strains_percent": [5.7, -3.8], "area_angstrom2": 96.3, "formula": "Mo24Rh79Se55Zn45", "electron_barrier_eV": 1.95, "hole_barrier_eV": 0.34, "interface_energy_J_per_m2": 1.51, "rough_electron_barriers_at_the_semiconductors_upper_and_lower_faces_from_the_field_in_its_middle_eV": [2.04, 1.86], "k_mesh": [4, 4, 1], "largest_force_eV_per_angstrom": 0.117, "relaxation_settled": true, "thickest_mixed_layer_angstrom": 0.2, "contact_atoms": 103, "contact_atoms_over_3.6_angstrom_from_the_semiconductors": 68, "structure_from_the_learned_potential": {"lattice_angstrom": [[4.007, 8.015, 0.0], [-8.015, 8.015, 0.0], [-2.83, 4.207, 39.87]], "species": ["Rh", "Rh", "Rh", "Rh", "Rh", "Rh", "Rh", "Rh", "Mo", "Mo", "Mo", "Mo", "Rh", "Rh", "Rh", "Rh", "Rh", "Rh", "Rh", "Rh", "Mo", "Mo", "Mo", "Mo", "Rh", "Rh", "Rh", "Rh", "Rh", "Rh", "Rh", "Rh", "Se", "Se", "Se", "Se", "Se", "Se", "Zn", "Zn", "Zn", "Zn", "Se", "Se", "Se", "Se", "Se", "Se", "Zn", "Zn", "Zn", "Zn", "Zn", "Zn", "Se", "Se", "Se", "Se", "Se", "Se", "Zn", "Zn", "Zn", "Zn", "Zn", "Zn", "Se", "Se", "Se", "Se", "Se", "Se", "Zn", "Zn", "Zn", "Zn", "Zn", "Zn", "Se", "Se", "Se", "Se", "Se", "Se", "Zn", "Zn", "Zn", "Zn", "Zn", "Zn", "Se", "Se", "Se", "Se", "Se", "Se", "Zn", "Zn", "Zn", "Zn", "Zn", "Zn", "Se", "Se", "Se", "Se", "Se", "Se", "Zn", "Zn", "Zn", "Zn", "Zn", "Zn", "Se", "Se", "Se", "Se", "Se", "Se", "Zn", "Zn", "Zn", "Zn", "Se", "Se", "Se", "Zn", "Se", "Se", "Se", "Rh", "Rh", "Rh", "Rh", "Rh", "Rh", "Rh", "Se", "Rh", "Rh", "Rh", "Rh", "Rh", "Rh", "Rh", "Rh", "Mo", "Mo", "Mo", "Rh", "Rh", "Rh", "Mo", "Rh", "Rh", "Rh", "Rh", "Rh", "Mo", "Mo", "Mo", "Mo", "Rh", "Rh", "Rh", "Rh", "Rh", "Rh", "Rh", "Rh", "Rh", "Rh", "Rh", "Rh", "Rh", "Rh", "Rh", "Rh", "Mo", "Mo", "Mo", "Mo", "Rh", "Rh", "Rh", "Rh", "Rh", "Rh", "Rh", "Rh", "Mo", "Mo", "Mo", "Mo", "Rh", "Rh", "Rh", "Rh", "Rh", "Rh", "Rh", "Rh"], "cartesian_positions_angstrom": [[-1.514, 10.069, -16.025], [1.028, 9.097, -16.014], [1.472, 4.059, -15.987], [-6.032, 7.09, -15.963], [-4.008, 11.104, -15.968], [-3.556, 6.075, -15.976], [-1.008, 5.098, -15.981], [3.499, 8.07, -15.948], [-3.256, 3.592, -15.176], [-1.269, 7.574, -15.16], [-6.283, 9.565, -15.089], [-4.273, 13.593, -15.122], [-0.735, 2.585, -15.218], [1.254, 6.582, -15.184], [-3.749, 8.593, -15.174], [-1.779, 12.558, -15.147], [-0.213, 9.612, -13.759], [-5.338, 11.588, -13.67], [-2.282, 5.592, -13.664], [-7.275, 7.534, -13.504], [2.252, 8.589, -13.654], [-4.808, 6.596, -13.66], [0.225, 4.575, -13.658], [-2.741, 10.541, -13.552], [-1.952, 3.141, -12.916], [-5.035, 9.065, -12.851], [0.042, 7.181, -12.882], [-2.491, 8.077, -12.832], [-3.04, 13.017, -12.846], [2.484, 6.154, -12.782], [-0.469, 12.101, -12.821], [0.514, 2.133, -12.775], [-4.218, 11.111, -11.586], [-1.167, 9.835, -11.578], [-3.59, 6.144, -11.51], [-1.345, 1.438, -11.334], [0.407, 5.419, -11.29], [-3.759, 14.587, -11.18], [-6.373, 9.03, -10.65], [-1.996, 4.196, -10.662], [2.083, 5.961, -9.289], [-1.907, 9.996, -8.896], [-2.005, 12.241, -8.576], [-6.023, 7.944, -8.568], [-1.993, 7.76, -8.51], [-5.931, 11.776, -8.529], [1.944, 8.118, -8.47], [-1.996, 3.908, -8.374], [0.0, 0.044, -7.156], [-4.018, 8.045, -7.157], [0.093, 3.976, -7.131], [-0.05, 12.091, -7.105], [-3.971, 12.043, -7.076], [-0.021, 7.963, -7.032], [0.007, 1.997, -5.652], [0.008, 5.959, -5.638], [-0.012, 10.037, -5.665], [-4.021, 6.054, -5.655], [-3.998, 10.018, -5.661], [-4.006, 14.058, -5.669], [-6.011, 6.011, -4.25], [-6.011, 10.018, -4.25], [2.004, 6.011, -4.25], [-2.004, 2.004, -4.25], [-2.004, 6.011, -4.25], [-2.004, 10.018, -4.25], [-6.011, 8.014, -2.834], [-6.011, 12.022, -2.834], [2.004, 8.014, -2.834], [-2.004, 4.007, -2.834], [-2.004, 8.014, -2.834], [-2.004, 12.022, -2.834], [-4.007, 4.007, -1.417], [-4.007, 8.014, -1.417], [-4.007, 12.022, -1.417], [-8.014, 8.014, -1.417], [0.0, 4.007, -1.417], [0.0, 8.014, -1.417], [-4.007, 6.011, 0.0], [-4.007, 10.018, 0.0], [-4.007, 14.025, 0.0], [0.0, 2.004, 0.0], [0.0, 6.011, 0.0], [0.0, 10.018, 0.0], [-2.004, 2.004, 1.417], [-2.004, 6.011, 1.417], [-2.004, 10.018, 1.417], [-6.011, 6.011, 1.417], [-6.011, 10.018, 1.417], [2.004, 6.011, 1.417], [-2.004, 4.007, 2.834], [-2.004, 8.014, 2.834], [-2.004, 12.022, 2.834], [-6.011, 8.014, 2.834], [-6.011, 12.022, 2.834], [2.004, 8.014, 2.834], [-8.014, 8.014, 4.25], [0.0, 4.007, 4.25], [0.0, 8.014, 4.25], [-4.007, 4.007, 4.25], [-4.007, 8.014, 4.25], [-4.007, 12.022, 4.25], [0.044, 1.999, 5.646], [0.049, 6.013, 5.652], [-0.064, 10.014, 5.66], [-4.063, 6.013, 5.646], [-4.039, 10.04, 5.678], [-3.963, 14.005, 5.676], [-2.018, 6.217, 6.956], [2.005, 9.791, 6.958], [2.066, 5.967, 7.134], [-2.068, 10.05, 7.165], [-6.014, 10.116, 7.188], [-1.995, 13.957, 7.209], [-2.007, 3.994, 8.141], [-6.01, 8.037, 8.444], [2.188, 7.951, 8.507], [-2.208, 8.044, 8.519], [-5.867, 12.042, 8.676], [-2.133, 12.021, 8.709], [-0.011, 7.959, 9.386], [-0.041, 4.311, 9.396], [0.058, 11.712, 9.442], [-5.99, 7.981, 10.74], [0.579, 9.833, 10.945], [-0.649, 6.064, 10.984], [-4.193, 4.914, 12.327], [-2.819, 13.834, 12.213], [0.102, 2.57, 12.34], [2.464, 7.135, 12.357], [-2.702, 8.779, 12.438], [-7.383, 8.23, 12.875], [2.062, 9.42, 12.87], [-2.213, 6.288, 12.884], [-4.786, 7.29, 12.896], [-0.455, 10.378, 13.013], [0.258, 5.229, 13.021], [-2.94, 11.384, 13.043], [-5.273, 12.121, 13.102], [-6.367, 10.266, 14.42], [-4.372, 14.205, 14.423], [1.183, 7.304, 14.474], [-1.335, 8.3, 14.504], [-3.298, 4.27, 14.517], [-3.861, 9.282, 14.529], [-0.817, 3.294, 14.528], [-1.765, 13.319, 14.525], [-6.082, 7.786, 15.185], [-1.047, 5.794, 15.22], [0.892, 9.79, 15.247], [-0.593, 0.742, 15.257], [-3.547, 6.78, 15.278], [-1.595, 10.81, 15.341], [-4.042, 11.745, 15.384], [1.423, 4.77, 15.351], [-3.086, 13.795, 16.818], [-5.128, 9.778, 16.824], [-2.076, 3.778, 16.845], [-0.078, 7.781, 16.834], [-4.555, 4.79, 16.808], [-2.594, 8.782, 16.804], [0.399, 2.753, 16.79], [2.425, 6.782, 16.785], [-4.848, 7.27, 17.632], [-2.855, 11.278, 17.683], [0.167, 5.259, 17.654], [2.165, 9.267, 17.634], [-2.32, 6.296, 17.654], [-0.325, 10.302, 17.656], [-5.333, 12.301, 17.677], [-7.341, 8.29, 17.634], [-3.319, 4.28, 19.19], [-1.32, 8.293, 19.19], [-6.345, 10.291, 19.198], [-4.323, 14.303, 19.183], [-1.832, 13.283, 19.186], [-3.859, 9.271, 19.185], [-0.843, 3.258, 19.19], [1.166, 7.27, 19.182], [-3.582, 6.779, 19.982], [-1.576, 10.786, 20.007], [1.411, 4.777, 20.009], [-0.584, 0.766, 19.989], [-1.077, 5.776, 19.997], [0.924, 9.779, 19.998], [-4.09, 11.787, 20.004], [-6.093, 7.776, 19.982], [-4.575, 4.773, 21.534], [-2.592, 8.781, 21.527], [0.409, 2.774, 21.554], [2.418, 6.781, 21.543], [-2.086, 3.768, 21.534], [-0.08, 7.777, 21.536], [-5.1, 9.783, 21.517], [-3.092, 13.792, 21.523], [-2.343, 6.263, 22.342], [-0.345, 10.272, 22.356], [-5.359, 12.274, 22.341], [-7.356, 8.274, 22.326], [0.174, 5.29, 22.366], [2.182, 9.292, 22.367], [-2.826, 11.299, 22.34], [-4.826, 7.296, 22.335]]}, "structure_relaxed_in_r2scan": {"lattice_angstrom": [[4.007, 8.015, 0.0], [-8.015, 8.015, 0.0], [-2.838, 4.224, 39.86]], "species": ["Rh", "Rh", "Rh", "Rh", "Rh", "Rh", "Rh", "Rh", "Mo", "Mo", "Mo", "Mo", "Rh", "Rh", "Rh", "Rh", "Rh", "Rh", "Rh", "Rh", "Mo", "Mo", "Mo", "Mo", "Rh", "Rh", "Rh", "Rh", "Rh", "Rh", "Rh", "Rh", "Se", "Se", "Se", "Se", "Se", "Se", "Zn", "Zn", "Zn", "Zn", "Se", "Se", "Se", "Se", "Se", "Se", "Zn", "Zn", "Zn", "Zn", "Zn", "Zn", "Se", "Se", "Se", "Se", "Se", "Se", "Zn", "Zn", "Zn", "Zn", "Zn", "Zn", "Se", "Se", "Se", "Se", "Se", "Se", "Zn", "Zn", "Zn", "Zn", "Zn", "Zn", "Se", "Se", "Se", "Se", "Se", "Se", "Zn", "Zn", "Zn", "Zn", "Zn", "Zn", "Se", "Se", "Se", "Se", "Se", "Se", "Zn", "Zn", "Zn", "Zn", "Zn", "Zn", "Se", "Se", "Se", "Se", "Se", "Se", "Zn", "Zn", "Zn", "Zn", "Zn", "Zn", "Se", "Se", "Se", "Se", "Se", "Se", "Zn", "Zn", "Zn", "Zn", "Se", "Se", "Se", "Zn", "Se", "Se", "Se", "Rh", "Rh", "Rh", "Rh", "Rh", "Rh", "Rh", "Se", "Rh", "Rh", "Rh", "Rh", "Rh", "Rh", "Rh", "Rh", "Mo", "Mo", "Mo", "Rh", "Rh", "Rh", "Mo", "Rh", "Rh", "Rh", "Rh", "Rh", "Mo", "Mo", "Mo", "Mo", "Rh", "Rh", "Rh", "Rh", "Rh", "Rh", "Rh", "Rh", "Rh", "Rh", "Rh", "Rh", "Rh", "Rh", "Rh", "Rh", "Mo", "Mo", "Mo", "Mo", "Rh", "Rh", "Rh", "Rh", "Rh", "Rh", "Rh", "Rh", "Mo", "Mo", "Mo", "Mo", "Rh", "Rh", "Rh", "Rh", "Rh", "Rh", "Rh", "Rh"], "cartesian_positions_angstrom": [[-1.515, 10.046, -16.029], [1.043, 9.089, -16.028], [1.486, 4.04, -16.006], [-6.02, 7.061, -15.985], [-3.981, 11.087, -16.001], [-3.554, 6.058, -15.97], [-0.981, 5.088, -15.988], [3.504, 8.052, -15.956], [-3.225, 3.576, -15.134], [-1.245, 7.564, -15.137], [-6.272, 9.554, -15.103], [-4.266, 13.557, -15.156], [-0.733, 2.568, -15.224], [1.269, 6.561, -15.212], [-3.741, 8.591, -15.175], [-1.759, 12.55, -15.155], [-0.199, 9.594, -13.767], [-5.327, 11.551, -13.697], [-2.275, 5.592, -13.681], [-7.294, 7.528, -13.554], [2.251, 8.603, -13.648], [-4.784, 6.584, -13.679], [0.257, 4.58, -13.639], [-2.738, 10.558, -13.569], [-1.893, 3.154, -12.891], [-5.036, 9.032, -12.84], [0.108, 7.207, -12.867], [-2.432, 8.097, -12.857], [-3.013, 13.032, -12.871], [2.507, 6.161, -12.796], [-0.416, 12.089, -12.8], [0.529, 2.133, -12.795], [-4.204, 11.127, -11.605], [-1.148, 9.872, -11.585], [-3.558, 6.236, -11.556], [-1.271, 1.437, -11.329], [0.605, 5.438, -11.335], [-3.689, 14.678, -11.267], [-6.292, 9.136, -10.588], [-2.377, 4.081, -10.665], [1.958, 5.95, -9.054], [-1.932, 9.998, -8.837], [-2.016, 12.252, -8.58], [-6.014, 7.937, -8.567], [-2.002, 7.755, -8.526], [-5.96, 11.733, -8.539], [1.935, 8.149, -8.463], [-2.029, 3.905, -8.401], [0.01, 0.037, -7.14], [-4.012, 8.035, -7.135], [0.068, 3.959, -7.112], [-0.065, 12.094, -7.084], [-3.966, 12.031, -7.065], [-0.056, 7.987, -7.013], [0.001, 1.993, -5.657], [0.004, 5.958, -5.66], [-0.016, 10.043, -5.669], [-4.022, 6.055, -5.657], [-3.997, 10.016, -5.668], [-4.01, 14.051, -5.684], [-6.011, 6.011, -4.25], [-6.011, 10.018, -4.25], [2.004, 6.011, -4.25], [-2.004, 2.004, -4.25], [-2.004, 6.011, -4.25], [-2.004, 10.018, -4.25], [-6.011, 8.014, -2.834], [-6.011, 12.022, -2.834], [2.004, 8.014, -2.834], [-2.004, 4.007, -2.834], [-2.004, 8.014, -2.834], [-2.004, 12.022, -2.834], [-4.007, 4.007, -1.417], [-4.007, 8.014, -1.417], [-4.007, 12.022, -1.417], [-8.014, 8.014, -1.417], [0.0, 4.007, -1.417], [0.0, 8.014, -1.417], [-4.007, 6.011, 0.0], [-4.007, 10.018, 0.0], [-4.007, 14.025, 0.0], [0.0, 2.004, 0.0], [0.0, 6.011, 0.0], [0.0, 10.018, 0.0], [-2.004, 2.004, 1.417], [-2.004, 6.011, 1.417], [-2.004, 10.018, 1.417], [-6.011, 6.011, 1.417], [-6.011, 10.018, 1.417], [2.004, 6.011, 1.417], [-2.004, 4.007, 2.834], [-2.004, 8.014, 2.834], [-2.004, 12.022, 2.834], [-6.011, 8.014, 2.834], [-6.011, 12.022, 2.834], [2.004, 8.014, 2.834], [-8.014, 8.014, 4.25], [0.0, 4.007, 4.25], [0.0, 8.014, 4.25], [-4.007, 4.007, 4.25], [-4.007, 8.014, 4.25], [-4.007, 12.022, 4.25], [0.046, 1.995, 5.653], [0.048, 6.016, 5.654], [-0.061, 10.013, 5.665], [-4.068, 6.017, 5.655], [-4.032, 10.039, 5.69], [-3.969, 14.008, 5.689], [-2.018, 6.233, 6.946], [2.005, 9.774, 6.956], [2.051, 5.955, 7.134], [-2.057, 10.058, 7.168], [-6.016, 10.132, 7.181], [-2.001, 13.943, 7.213], [-2.006, 3.995, 8.109], [-5.976, 8.044, 8.48], [2.186, 7.946, 8.522], [-2.197, 8.046, 8.526], [-5.871, 12.041, 8.693], [-2.128, 12.023, 8.741], [-0.012, 7.956, 9.435], [-0.053, 4.302, 9.377], [0.078, 11.718, 9.418], [-6.025, 7.994, 10.767], [0.623, 9.85, 10.949], [-0.72, 6.04, 10.984], [-4.288, 4.872, 12.359], [-2.816, 13.847, 12.197], [0.12, 2.558, 12.335], [2.406, 7.088, 12.359], [-2.645, 8.838, 12.44], [-7.402, 8.21, 12.876], [2.082, 9.389, 12.895], [-2.241, 6.283, 12.931], [-4.774, 7.304, 12.919], [-0.477, 10.321, 13.015], [0.261, 5.273, 13.021], [-2.91, 11.376, 13.058], [-5.257, 12.1, 13.12], [-6.365, 10.26, 14.407], [-4.364, 14.198, 14.418], [1.187, 7.324, 14.482], [-1.348, 8.283, 14.53], [-3.303, 4.262, 14.51], [-3.847, 9.288, 14.516], [-0.831, 3.286, 14.494], [-1.746, 13.336, 14.502], [-6.086, 7.788, 15.172], [-1.051, 5.78, 15.205], [0.888, 9.788, 15.23], [-0.594, 0.732, 15.264], [-3.564, 6.78, 15.293], [-1.572, 10.82, 15.345], [-4.016, 11.75, 15.388], [1.423, 4.779, 15.338], [-3.08, 13.793, 16.812], [-5.126, 9.778, 16.821], [-2.07, 3.783, 16.838], [-0.079, 7.778, 16.844], [-4.563, 4.782, 16.794], [-2.597, 8.787, 16.784], [0.408, 2.76, 16.758], [2.43, 6.777, 16.775], [-4.849, 7.266, 17.623], [-2.852, 11.278, 17.678], [0.17, 5.247, 17.639], [2.166, 9.269, 17.62], [-2.315, 6.3, 17.644], [-0.316, 10.3, 17.65], [-5.322, 12.303, 17.663], [-7.341, 8.292, 17.615], [-3.317, 4.281, 19.176], [-1.325, 8.292, 19.176], [-6.346, 10.294, 19.177], [-4.318, 14.309, 19.168], [-1.827, 13.285, 19.175], [-3.857, 9.27, 19.179], [-0.838, 3.257, 19.171], [1.175, 7.267, 19.161], [-3.579, 6.778, 19.969], [-1.572, 10.788, 19.994], [1.42, 4.776, 19.995], [-0.576, 0.764, 19.976], [-1.067, 5.773, 19.983], [0.926, 9.778, 19.989], [-4.082, 11.79, 19.994], [-6.088, 7.781, 19.968], [-4.572, 4.784, 21.515], [-2.591, 8.783, 21.51], [0.414, 2.774, 21.538], [2.424, 6.774, 21.518], [-2.081, 3.766, 21.519], [-0.078, 7.776, 21.521], [-5.094, 9.782, 21.505], [-3.088, 13.796, 21.518], [-2.332, 6.264, 22.316], [-0.328, 10.286, 22.33], [-5.357, 12.264, 22.33], [-7.339, 8.275, 22.323], [0.169, 5.286, 22.342], [2.185, 9.288, 22.335], [-2.821, 11.302, 22.326], [-4.817, 7.308, 22.323]]}}, {"contact_face": "(11-20)", "contact_strains_percent": [3.3, -5.3], "area_angstrom2": 80.3, "formula": "Mo16Rh56Se45Zn40", "electron_barrier_eV": 1.55, "hole_barrier_eV": 0.74, "interface_energy_J_per_m2": 1.43, "rough_electron_barriers_at_the_semiconductors_upper_and_lower_faces_from_the_field_in_its_middle_eV": [1.39, 1.71], "k_mesh": [4, 4, 1], "largest_force_eV_per_angstrom": 0.038, "relaxation_settled": true, "thickest_mixed_layer_angstrom": 0.0, "contact_atoms": 72, "contact_atoms_over_3.6_angstrom_from_the_semiconductors": 45, "structure_from_the_learned_potential": {"lattice_angstrom": [[4.007, 8.015, 0.0], [-8.015, 4.007, 0.0], [1.112, -5.26, 36.648]], "species": ["Rh", "Rh", "Rh", "Rh", "Rh", "Rh", "Rh", "Rh", "Rh", "Rh", "Mo", "Mo", "Rh", "Rh", "Mo", "Mo", "Rh", "Rh", "Rh", "Rh", "Rh", "Rh", "Rh", "Rh", "Zn", "Se", "Se", "Se", "Se", "Se", "Zn", "Zn", "Zn", "Zn", "Se", "Se", "Se", "Se", "Se", "Zn", "Zn", "Zn", "Zn", "Zn", "Se", "Se", "Se", "Se", "Se", "Zn", "Zn", "Zn", "Zn", "Zn", "Se", "Se", "Se", "Se", "Se", "Zn", "Zn", "Zn", "Zn", "Zn", "Se", "Se", "Se", "Se", "Se", "Zn", "Zn", "Zn", "Zn", "Zn", "Se", "Se", "Se", "Se", "Se", "Zn", "Zn", "Zn", "Zn", "Zn", "Se", "Se", "Se", "Se", "Se", "Zn", "Zn", "Zn", "Zn", "Zn", "Se", "Se", "Se", "Se", "Se", "Zn", "Zn", "Zn", "Se", "Zn", "Se", "Se", "Zn", "Se", "Se", "Rh", "Rh", "Rh", "Rh", "Rh", "Rh", "Rh", "Rh", "Mo", "Rh", "Rh", "Rh", "Rh", "Mo", "Mo", "Mo", "Rh", "Rh", "Rh", "Rh", "Rh", "Rh", "Rh", "Rh", "Rh", "Rh", "Rh", "Rh", "Mo", "Mo", "Mo", "Mo", "Rh", "Rh", "Rh", "Rh", "Rh", "Rh", "Rh", "Rh", "Rh", "Rh", "Rh", "Rh", "Mo", "Mo", "Mo", "Mo"], "cartesian_positions_angstrom": [[-1.392, 1.825, -15.799], [-1.758, 4.507, -15.794], [0.596, 5.842, -15.798], [-5.759, 6.525, -15.781], [0.259, 8.518, -15.767], [-3.75, 10.543, -15.757], [-5.395, 3.854, -15.739], [-3.395, 7.859, -15.744], [0.22, 3.508, -14.443], [-1.397, 6.839, -14.422], [-3.728, 5.539, -14.412], [-7.422, 4.862, -14.407], [2.23, 7.542, -14.421], [-3.363, 2.787, -14.41], [-5.41, 8.85, -14.352], [-1.713, 9.552, -14.336], [0.603, 5.775, -13.123], [-3.742, 10.576, -13.067], [-1.83, 4.531, -13.037], [-5.796, 6.489, -13.033], [-1.363, 1.824, -13.006], [-5.27, 3.805, -12.972], [-3.406, 7.954, -12.963], [0.196, 8.485, -12.904], [0.271, 3.622, -11.791], [-7.387, 4.753, -11.813], [-3.646, 5.784, -11.766], [-4.381, 2.212, -11.334], [0.15, 6.781, -11.042], [-3.973, 9.404, -11.001], [-2.095, 2.945, -10.77], [-1.866, 6.156, -9.749], [2.075, 6.084, -9.504], [-2.087, 9.993, -9.527], [-1.995, 4.045, -8.594], [1.928, 3.871, -8.631], [-6.018, 4.135, -8.566], [2.101, 8.25, -8.528], [-2.007, 7.988, -8.233], [-4.099, 3.99, -7.149], [0.069, 3.984, -7.118], [-7.961, 4.028, -7.106], [-4.197, 7.995, -7.058], [0.191, 8.009, -7.045], [0.015, 10.036, -5.666], [-4.016, 5.976, -5.67], [-4.023, 10.021, -5.665], [-0.001, 2.018, -5.65], [0.008, 5.984, -5.667], [2.004, 6.011, -4.25], [-2.004, 2.004, -4.25], [-2.004, 6.011, -4.25], [-2.004, 10.018, -4.25], [-6.011, 6.011, -4.25], [2.004, 8.014, -2.834], [-2.004, 4.007, -2.834], [-2.004, 8.014, -2.834], [-6.011, 4.007, -2.834], [-6.011, 8.014, -2.834], [-4.007, 8.014, -1.417], [0.0, 0.0, -1.417], [0.0, 4.007, -1.417], [0.0, 8.014, -1.417], [-4.007, 4.007, -1.417], [-4.007, 10.018, 0.0], [0.0, 2.004, 0.0], [0.0, 6.011, 0.0], [0.0, 10.018, 0.0], [-4.007, 6.011, 0.0], [-2.004, 6.011, 1.417], [-2.004, 10.018, 1.417], [-6.011, 6.011, 1.417], [2.004, 6.011, 1.417], [-2.004, 2.004, 1.417], [-2.004, 8.014, 2.834], [-6.011, 4.007, 2.834], [-6.011, 8.014, 2.834], [2.004, 8.014, 2.834], [-2.004, 4.007, 2.834], [0.0, 4.007, 4.25], [0.0, 8.014, 4.25], [-4.007, 4.007, 4.25], [-4.007, 8.014, 4.25], [0.0, 0.0, 4.25], [0.008, 6.024, 5.647], [0.026, 10.019, 5.722], [-3.971, 6.011, 5.669], [-4.005, 9.998, 5.655], [-0.052, 2.007, 5.657], [-6.02, 6.04, 7.018], [-2.015, 10.114, 7.071], [2.005, 5.995, 7.097], [-1.96, 6.041, 7.079], [-1.979, 1.878, 7.203], [-6.249, 4.075, 8.431], [2.07, 7.891, 8.568], [1.799, 3.986, 8.446], [-1.806, 4.096, 8.569], [-1.999, 7.997, 8.618], [-4.091, 4.023, 9.226], [0.21, 7.773, 10.097], [-4.233, 8.065, 9.682], [-3.534, 2.163, 10.719], [-1.027, 4.47, 10.998], [-4.682, 5.938, 11.332], [1.826, 5.723, 11.404], [-2.153, 7.445, 11.272], [-0.266, 1.579, 11.411], [-2.686, 10.365, 11.396], [-0.222, 6.521, 12.513], [-4.209, 8.562, 12.478], [-6.312, 4.559, 12.645], [1.382, 3.266, 12.602], [-2.234, 2.649, 12.656], [-0.703, 9.273, 12.613], [3.355, 7.273, 12.635], [-2.706, 5.318, 12.696], [-4.655, 6.266, 14.027], [1.331, 8.279, 14.004], [-2.253, 7.589, 14.023], [-0.645, 4.287, 14.01], [-4.28, 3.574, 14.036], [1.718, 5.598, 14.022], [-0.306, 1.607, 14.023], [-2.636, 10.249, 14.03], [-4.295, 8.595, 15.352], [-0.273, 6.588, 15.364], [-6.303, 4.585, 15.384], [-0.642, 9.264, 15.382], [-2.286, 2.588, 15.382], [3.361, 7.28, 15.376], [1.359, 3.27, 15.388], [-2.633, 5.27, 15.4], [-2.661, 10.28, 16.746], [-4.662, 6.279, 16.736], [-0.275, 1.58, 16.756], [1.738, 5.586, 16.748], [-4.305, 3.594, 16.728], [-2.297, 7.6, 16.733], [1.374, 8.273, 16.718], [-0.626, 4.267, 16.729], [-0.635, 9.281, 18.124], [-2.644, 5.268, 18.116], [-2.288, 2.594, 18.129], [-0.28, 6.593, 18.121], [3.362, 7.274, 18.131], [1.36, 3.265, 18.137], [-6.295, 4.591, 18.122], [-4.294, 8.593, 18.128], [1.348, 8.291, 19.513], [-0.656, 4.285, 19.537], [-4.27, 3.591, 19.53], [-2.266, 7.582, 19.495], [-0.302, 1.6, 19.54], [1.699, 5.593, 19.536], [-2.631, 10.274, 19.51], [-4.638, 6.258, 19.535]]}, "structure_relaxed_in_r2scan": {"lattice_angstrom": [[4.007, 8.015, 0.0], [-8.015, 4.007, 0.0], [1.076, -5.269, 36.652]], "species": ["Rh", "Rh", "Rh", "Rh", "Rh", "Rh", "Rh", "Rh", "Rh", "Rh", "Mo", "Mo", "Rh", "Rh", "Mo", "Mo", "Rh", "Rh", "Rh", "Rh", "Rh", "Rh", "Rh", "Rh", "Zn", "Se", "Se", "Se", "Se", "Se", "Zn", "Zn", "Zn", "Zn", "Se", "Se", "Se", "Se", "Se", "Zn", "Zn", "Zn", "Zn", "Zn", "Se", "Se", "Se", "Se", "Se", "Zn", "Zn", "Zn", "Zn", "Zn", "Se", "Se", "Se", "Se", "Se", "Zn", "Zn", "Zn", "Zn", "Zn", "Se", "Se", "Se", "Se", "Se", "Zn", "Zn", "Zn", "Zn", "Zn", "Se", "Se", "Se", "Se", "Se", "Zn", "Zn", "Zn", "Zn", "Zn", "Se", "Se", "Se", "Se", "Se", "Zn", "Zn", "Zn", "Zn", "Zn", "Se", "Se", "Se", "Se", "Se", "Zn", "Zn", "Zn", "Se", "Zn", "Se", "Se", "Zn", "Se", "Se", "Rh", "Rh", "Rh", "Rh", "Rh", "Rh", "Rh", "Rh", "Mo", "Rh", "Rh", "Rh", "Rh", "Mo", "Mo", "Mo", "Rh", "Rh", "Rh", "Rh", "Rh", "Rh", "Rh", "Rh", "Rh", "Rh", "Rh", "Rh", "Mo", "Mo", "Mo", "Mo", "Rh", "Rh", "Rh", "Rh", "Rh", "Rh", "Rh", "Rh", "Rh", "Rh", "Rh", "Rh", "Mo", "Mo", "Mo", "Mo"], "cartesian_positions_angstrom": [[-1.373, 1.834, -15.779], [-1.749, 4.517, -15.78], [0.62, 5.841, -15.784], [-5.729, 6.539, -15.769], [0.278, 8.531, -15.748], [-3.711, 10.563, -15.742], [-5.362, 3.867, -15.727], [-3.378, 7.865, -15.727], [0.227, 3.514, -14.418], [-1.374, 6.872, -14.406], [-3.712, 5.55, -14.399], [-7.378, 4.859, -14.404], [2.255, 7.545, -14.416], [-3.348, 2.785, -14.366], [-5.391, 8.857, -14.342], [-1.704, 9.559, -14.318], [0.644, 5.779, -13.106], [-3.725, 10.581, -13.06], [-1.773, 4.564, -13.022], [-5.822, 6.522, -13.016], [-1.329, 1.803, -13.012], [-5.244, 3.854, -12.958], [-3.402, 7.953, -12.952], [0.227, 8.493, -12.906], [0.288, 3.654, -11.735], [-7.373, 4.794, -11.803], [-3.667, 5.739, -11.798], [-4.38, 2.221, -11.32], [0.157, 6.793, -11.042], [-3.987, 9.398, -10.998], [-2.106, 2.997, -10.826], [-1.816, 6.162, -9.675], [2.074, 6.071, -9.469], [-2.102, 10.009, -9.531], [-2.003, 4.025, -8.609], [1.914, 3.854, -8.624], [-6.03, 4.153, -8.571], [2.102, 8.242, -8.522], [-2.004, 8.016, -8.215], [-4.114, 3.989, -7.145], [0.058, 3.98, -7.104], [-7.958, 4.022, -7.093], [-4.209, 7.99, -7.047], [0.202, 8.013, -7.026], [0.016, 10.041, -5.663], [-4.018, 5.973, -5.67], [-4.024, 10.019, -5.666], [-0.002, 2.013, -5.647], [0.006, 5.981, -5.668], [2.004, 6.011, -4.25], [-2.004, 2.004, -4.25], [-2.004, 6.011, -4.25], [-2.004, 10.018, -4.25], [-6.011, 6.011, -4.25], [2.004, 8.014, -2.834], [-2.004, 4.007, -2.834], [-2.004, 8.014, -2.834], [-6.011, 4.007, -2.834], [-6.011, 8.014, -2.834], [-4.007, 8.014, -1.417], [0.0, 0.0, -1.417], [0.0, 4.007, -1.417], [0.0, 8.014, -1.417], [-4.007, 4.007, -1.417], [-4.007, 10.018, 0.0], [0.0, 2.004, 0.0], [0.0, 6.011, 0.0], [0.0, 10.018, 0.0], [-4.007, 6.011, 0.0], [-2.004, 6.011, 1.417], [-2.004, 10.018, 1.417], [-6.011, 6.011, 1.417], [2.004, 6.011, 1.417], [-2.004, 2.004, 1.417], [-2.004, 8.014, 2.834], [-6.011, 4.007, 2.834], [-6.011, 8.014, 2.834], [2.004, 8.014, 2.834], [-2.004, 4.007, 2.834], [0.0, 4.007, 4.25], [0.0, 8.014, 4.25], [-4.007, 4.007, 4.25], [-4.007, 8.014, 4.25], [0.0, 0.0, 4.25], [0.013, 6.024, 5.642], [0.031, 10.017, 5.729], [-3.97, 6.012, 5.666], [-4.01, 10.003, 5.654], [-0.043, 2.002, 5.654], [-6.013, 6.034, 7.012], [-2.021, 10.152, 7.054], [2.002, 5.983, 7.094], [-1.958, 6.058, 7.06], [-1.968, 1.821, 7.189], [-6.252, 4.09, 8.457], [2.113, 7.863, 8.594], [1.816, 3.975, 8.446], [-1.772, 4.091, 8.538], [-1.979, 8.02, 8.604], [-4.059, 3.969, 9.122], [0.254, 7.784, 10.131], [-4.202, 8.113, 9.647], [-3.552, 2.188, 10.736], [-1.15, 4.513, 10.948], [-4.679, 6.039, 11.4], [1.751, 5.6, 11.427], [-2.105, 7.429, 11.236], [-0.286, 1.557, 11.451], [-2.68, 10.369, 11.435], [-0.206, 6.537, 12.524], [-4.203, 8.509, 12.376], [-6.309, 4.571, 12.662], [1.335, 3.29, 12.617], [-2.216, 2.657, 12.66], [-0.723, 9.298, 12.64], [3.325, 7.259, 12.652], [-2.703, 5.32, 12.716], [-4.667, 6.274, 14.051], [1.336, 8.292, 14.008], [-2.264, 7.597, 14.019], [-0.65, 4.304, 14.021], [-4.296, 3.584, 14.044], [1.714, 5.595, 14.049], [-0.32, 1.589, 14.044], [-2.656, 10.262, 14.046], [-4.315, 8.601, 15.364], [-0.284, 6.596, 15.375], [-6.319, 4.594, 15.398], [-0.656, 9.275, 15.383], [-2.286, 2.599, 15.385], [3.358, 7.271, 15.403], [1.354, 3.257, 15.412], [-2.65, 5.283, 15.412], [-2.672, 10.277, 16.758], [-4.666, 6.284, 16.757], [-0.288, 1.584, 16.776], [1.722, 5.586, 16.765], [-4.31, 3.596, 16.74], [-2.303, 7.61, 16.736], [1.356, 8.272, 16.722], [-0.636, 4.274, 16.735], [-0.64, 9.294, 18.131], [-2.652, 5.268, 18.139], [-2.305, 2.602, 18.142], [-0.296, 6.594, 18.136], [3.352, 7.279, 18.15], [1.346, 3.263, 18.161], [-6.301, 4.59, 18.144], [-4.303, 8.597, 18.149], [1.338, 8.285, 19.525], [-0.661, 4.279, 19.571], [-4.29, 3.598, 19.561], [-2.274, 7.598, 19.516], [-0.318, 1.597, 19.558], [1.691, 5.597, 19.558], [-2.646, 10.268, 19.534], [-4.64, 6.267, 19.559]]}}], "notes_on_the_results": {"notes": ["in cells 1, 2, 3 and 4 the two interfaces together are rich in the semiconductor's anions, as the search could choose among a face's endings and add atoms; a real contact with fewer to draw on could have another barrier", "in 1 of its 4 cells the two crystals have mixed, so the interface isn't abrupt: the barrier there is that of the mixed layer found, and not of the contact's own crystal and face, and the interface energy includes the heat of that reaction, as far as this thin cell and short search let it go", "the search could add or remove atoms at the chemical potentials given, as if from a reservoir, and the interface energy includes what that gained; had the two crystals been their only source, with pure elements left over, the same cells would give 2.06 J/m², or less if those elements reacted in turn", "the calculated gap is 0.2 to 0.4 eV narrower than the measured one"]}, "run_times": ["structure search with the learned potential PET-MAD, 4 runs (157 to 203 atoms): 700 to 993 s each on 16 vCPUs (AMD EPYC).", "r²SCAN relaxation in our DFT code, 2 runs (198 to 203 atoms): 262 to 302 s each on 60 vCPUs (AMD EPYC, Intel Xeon).", "r²SCAN single point in our DFT code (198 atoms): 1,541 s on 60 vCPUs (Intel Xeon).", "r²SCAN relaxation in our DFT code, 2 runs (157 to 179 atoms): 262 to 427 s each on 16 vCPUs (AMD EPYC).", "r²SCAN single point in our DFT code, 3 runs (157 to 203 atoms): 197 to 502 s each on 60 vCPUs (Intel Xeon)."]}